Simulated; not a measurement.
{"formula": "Mg6MnO8", "space_group": "Fm-3m", "property": "magnetic ground state among collinear orders", "method": {"name": "r²SCAN+U (U = 1.7 eV on Mn)", "program": "dft", "known_error": "On oxides and halides with a U in our tests, it told rightly whether a magnet has a net moment or is an antiferromagnet in 158 of 184, missed measured ordered moments by 0.3 μB on average, and gave an order to 10 of 11 that really have none."}, "notes": ["The moments are spins alone, and a site's is that within a sphere whose radius is about 0.4 of its atom's shortest bond.", "In our tests on oxides, the gap in r²SCAN with a U missed measured ones by 0.5 eV on average, and was about as often too wide as too narrow."], "caution": "Some of these results are doubtful; see the notes after them.", "values": {"magnetic_order": "antiferromagnetic", "kind_of_order_is_decided_in_this_method": true, "net_moment_μB_per_formula_unit": 0.0, "site_moments_μB": {"Mn": [2.64, -2.64]}, "list_of_orders": [{"order": "the ground state's order (spins opposed in half of the Mn–Mn pairs at 5.92 Å)", "energy_meV_per_magnetic_atom": -2.0}, {"order": "spins opposed in 2/3 of the Mn–Mn pairs at 5.92 Å", "energy_meV_per_magnetic_atom": -1.6}, {"order": "parallel spins", "energy_meV_per_magnetic_atom": 0}, {"order": "no moments", "energy_meV_per_magnetic_atom": 3788}]}, "structure": {"cell": {"a": 8.367}, "sites": [["Mg", "24d", 0, 0.25, 0.25], ["Mn", "4a", 0, 0, 0], ["O", "8c", 0.25, 0.25, 0.25], ["O", "24e", 0.2287, 0, 0]], "relaxed_in": "r²SCAN+U (U = 1.7 eV on Mn)", "starting_structure": "a calculated one from the Open Quantum Materials Database"}, "ground_state": {"method": "r²SCAN+U", "program": "dft", "energy_above_hull_meV_per_atom": 0}, "notes_on_the_results": {"notes": ["By their coarse meshes of k-points, the list's energies can be several meV off.", "Spins are opposed in half of the Mn–Mn pairs at 5.92 Å and in all at 8.37 Å. The spins form alternating (111) layers, 4.8 Å apart.", "This is the lowest state found from four collinear starts. The list's distances and energies, per Mn, are from rougher runs with fewer k-points, on the structure relaxed from parallel spins. With the full k-points, and relaxed only where that promised a gain, this state lies 1.7 meV per Mn below parallel spins. In the list, the state at +3788 is a metal."]}}